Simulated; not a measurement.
{"formula": "CaLaAg2", "space_group": "P4/mmm", "property": "Bader charges", "method": {"name": "r²SCAN, with Bader's analysis of the density", "program": "our DFT code", "known_error": "In our tests on over 100 crystals, our DFT code's and VASP's mean charges of an element differed by 0.01 e in the median, and by about 0.3 e at most, in perchlorates, where our DFT code's match a calculation with all the electrons."}, "notes": ["A Bader charge is not an oxidation state: in a salt it's usually smaller, and in an alloy it also counts how the atoms share the space.", "Our own script averages the atoms' charges, and gives any maximum of the density on a bond between two like atoms of a non-metal or metalloid to those atoms.", "Electrons between the atoms, as in an electride, count as an atom's unless the density has a maximum there."], "structure": {"cell": {"a": 5.387, "c": 3.627}, "sites": [["Ca", "1a", 0, 0, 0], ["La", "1c", 0.5, 0.5, 0], ["Ag", "2e", 0, 0.5, 0.5]], "relaxed_in": "r²SCAN", "starting_structure": "a calculated one from the Alexandria database"}, "values": {"mean_charges_e": {"Ca": 1.35, "La": 1.26, "Ag": -1.3}, "mean_basin_volumes_Å3": {"Ca": 15.3, "La": 24.8, "Ag": 32.6}}, "ground_state": {"method": "r²SCAN", "program": "our DFT code", "energy_above_hull_meV_per_atom": 28, "magnetic_order": "none"}, "notes_on_the_results": {"notes": ["The remaining notes are on the crystal's structure and ground state.", "The crystal lies 28 meV per atom above another structure of this formula, one from the Materials Project in space group Fm-3m."]}, "run_times": {"this_property": ["Our DFT code, r²SCAN single point with Bader charges (4 atoms, 1,944 k-points): 27 s on 4 vCPUs (Intel Xeon)."]}}